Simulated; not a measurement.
{"formula": "La2H2TeSe", "space_group": "P-3m1", "property": "Bader charges", "method": {"name": "r²SCAN, with Bader's analysis of the density", "program": "our DFT code", "known_error": "In our tests on over 100 crystals, our DFT code's and VASP's mean charges of an element differed by 0.01 e in the median, and by about 0.3 e at most, in perchlorates, where our DFT code's match a calculation with all the electrons."}, "notes": ["A Bader charge is not an oxidation state: in a salt it's usually smaller, and in an alloy it also counts how the atoms share the space.", "Our own script averages the atoms' charges, and gives any maximum of the density on a bond between two like atoms of a non-metal or metalloid to those atoms.", "The values leave out spin–orbit coupling.", "The remaining notes are on the crystal's structure and ground state.", "The gap in r²SCAN is typically 20 to 30% too narrow, by our tests.", "With spin–orbit coupling a gap in r²SCAN is usually too narrow, so it needn't be nearer the real one than the gap without."], "structure": {"cell": {"a": 4.187, "c": 8.454}, "sites": [["La", "2d", "1/3", "2/3", 0.2646], ["H", "2d", "1/3", "2/3", 0.739], ["Te", "1a", 0, 0, 0], ["Se", "1b", 0, 0, 0.5]], "relaxed_in": "r²SCAN", "starting_structure": "a calculated one from the Alexandria database"}, "values": {"mean_charges_e": {"La": 1.8, "H": -0.62, "Te": -1.11, "Se": -1.24}, "mean_basin_volumes_Å3": {"La": 21.1, "H": 8.9, "Te": 37.4, "Se": 30.9}}, "ground_state": {"method": "r²SCAN", "program": "our DFT code", "energy_above_hull_meV_per_atom": 10, "magnetic_order": "none"}, "run_times": {"this_property": ["Our DFT code, r²SCAN single point with Bader charges (6 atoms, 375 k-points): 12 s on 4 vCPUs (Intel Xeon)."]}}